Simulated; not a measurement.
{"material": "amorphous In₂₀As₈Te₇₂", "nominal_atomic_percent": {"As": 8.0, "In": 20.0, "Te": 72.0}, "how_its_cells_were_made": "A learned potential (a NEP) cooled 6 melts of about 100 atoms (starting temperature 1200 K) at 0.7 K/ps, under 0.3 GPa, and another, PET-MAD, annealed them. VASP, in r²SCAN+rVV10 without spin, then relaxed each glass's atoms and volume at 0 K. The melts were cooled under a load, which was chosen to bring six trial glasses near their measured densities. So fast a quench leaves more disorder than a real glass has, and the composition may really crystallise or unmix.", "cell": "Number 2 of 6. One cell's values scatter about the glass's.", "atoms_in_the_cell": {"As": 8, "In": 20, "Te": 72}, "structure": {"method": "A learned potential's quench, last relaxed in r²SCAN+rVV10 by our DFT code.", "cubic_cell_side_angstrom": 15.184, "positions_angstrom": {"As": [[13.93, 11.01, 12.07], [14.47, 1.55, 14.32], [10.19, 4.31, 14.85], [5.51, 8.37, 6.84], [8.88, 5.96, 5.53], [9.45, 1.36, 7.37], [10.71, 14.86, 8.71], [8.89, 11.61, 2.47]], "In": [[2.31, 4.43, 14.5], [5.62, 12.51, 3.12], [9.93, 10.98, 9.4], [3.45, 0.24, 4.59], [5.84, 14.93, 8.97], [12.6, 13.48, 2.62], [11.52, 7.09, 12.61], [0.89, 2.68, 7.68], [9.59, 7.41, 1.68], [8.37, 13.89, 11.69], [10.73, 15.15, 14.7], [3.52, 6.58, 2.75], [1.8, 13.77, 8.29], [6.61, 3.03, 5.95], [12.63, 4.21, 7.44], [10.22, 11.33, 13.94], [10.98, 12.1, 5.75], [3.9, 7.91, 14.0], [14.36, 10.73, 8.3], [14.64, 4.02, 11.17]], "Te": [[1.04, 0.27, 6.1], [4.04, 2.41, 2.69], [8.91, 13.13, 7.72], [2.89, 12.97, 3.34], [14.71, 7.9, 3.53], [11.6, 5.53, 2.56], [11.74, 9.89, 7.58], [13.79, 0.84, 2.78], [0.37, 11.13, 5.76], [8.6, 2.77, 13.41], [10.05, 3.64, 8.53], [8.33, 13.65, 14.51], [0.57, 15.05, 0.67], [11.14, 1.25, 5.33], [8.14, 8.25, 7.13], [4.57, 5.98, 7.54], [4.25, 4.29, 5.03], [12.59, 14.41, 6.87], [13.86, 15.17, 12.3], [6.45, 12.34, 10.14], [14.61, 13.19, 9.62], [4.14, 6.77, 11.41], [11.27, 1.79, 1.62], [13.2, 11.1, 4.0], [2.11, 9.21, 2.04], [6.03, 4.84, 12.06], [14.72, 4.0, 5.4], [7.91, 1.13, 10.29], [5.23, 0.98, 13.42], [6.44, 15.17, 2.36], [7.85, 9.84, 13.12], [8.82, 10.16, 4.68], [7.51, 6.74, 3.41], [12.61, 9.41, 13.77], [3.76, 10.43, 0.1], [4.35, 12.72, 12.02], [5.89, 0.24, 6.14], [14.3, 6.47, 1.13], [8.42, 2.97, 1.17], [0.92, 6.42, 5.42], [10.72, 10.03, 1.5], [1.82, 4.18, 2.13], [0.56, 11.24, 14.04], [13.39, 6.61, 8.68], [10.47, 7.14, 10.05], [8.92, 3.26, 4.31], [1.15, 6.95, 14.06], [9.07, 6.66, 14.17], [4.4, 14.78, 0.46], [0.77, 5.72, 9.35], [2.47, 10.57, 11.28], [1.7, 13.7, 13.46], [3.29, 2.83, 9.06], [6.64, 11.56, 5.62], [3.19, 11.63, 7.05], [1.3, 2.43, 12.8], [13.73, 2.14, 9.21], [3.87, 9.75, 9.04], [7.09, 4.73, 8.19], [4.15, 8.68, 4.53], [11.4, 6.73, 5.05], [5.49, 6.52, 0.69], [6.43, 10.69, 1.15], [5.13, 3.73, 14.5], [10.92, 12.62, 11.39], [12.97, 4.82, 13.28], [14.96, 9.07, 10.62], [9.91, 13.9, 3.54], [12.52, 13.0, 15.05], [11.36, 1.26, 12.32], [3.28, 0.19, 10.19], [8.2, 8.94, 10.49]]}}, "density": {"method": "The volume that VASP's r²SCAN+rVV10 gave after the learned potential's quench.", "known_error": "It was about 4% under the measured density in 32 chalcogenide glasses and films.", "g_per_cm3": 5.73}, "thermal_conductivity": {"method": "Calculated by the harmonic theory of Allen and Feldman, in r²SCAN+rVV10 without spin, by our plane-wave PAW DFT code. That relaxed the cell's atoms again at its volume, to 0.003 eV/Å, and found its force constants by perturbation theory, at 300 eV and Γ. They were interpolated to 4×4×4 wavevectors, with the long-ranged forces of the Born charges. A mode's diffusivity sums its couplings to the others by the heat flux, and we gave that sum's delta function a Gaussian's standard deviation of 0.28 meV, which is four spacings of the lower half of the modes. The modes have Bose–Einstein statistics, and the structure is frozen at every temperature. Anharmonicity, the long free paths of sound waves, any electrons' heat and a film's interfaces are left out.", "known_error": "It usually reads low, and it failed its check on changes. For about 35 chalcogenide glasses and films at room temperature, it gave a median of about 0.75 of the measured value, and 0.6 to 1.15 for eight in ten. Most bulk selenides read about 0.7, as did Ge₂Sb₂Te₅, the best-measured film, while one laboratory's films and two Te-rich glasses mostly read high. It followed the changes among bulk Ge–Ga–Se glasses, but among like tellurides it did worse than assuming none. Other temperatures are unchecked, and many such glasses soften or crystallise below 600 K.", "at_300_k_w_per_m_k": 0.131, "along_x_y_and_z_at_300_k_w_per_m_k": [0.127, 0.135, 0.13], "by_temperature_w_per_m_k": {"100 K": 0.123, "150 K": 0.128, "200 K": 0.129, "250 K": 0.13, "300 K": 0.131, "400 K": 0.131, "500 K": 0.132, "600 K": 0.132}}, "dielectric_response": {"method": "Perturbation theory in r²SCAN+rVV10 by our DFT code, on one shifted k-point, with the ions' part from the harmonic modes at Γ. One soft mode can dominate that part in a cell.", "known_error": "These weren't checked against measurements, and defect levels in a quenched cell's gap can inflate them. In 99 chalcogenide cells the electronic constant was a median 6% above that of a method in VASP, and the static one 9%. In this cell, the program warned that the k-points may be too few for this response.", "electronic_dielectric_constant": 16.5, "static_dielectric_constant": 35.8, "mean_born_charges_e": {"As": 1.07, "In": 2.98, "Te": -0.95}}, "run_times": ["r²SCAN+rVV10 relaxation, perturbation theory with a field and Allen–Feldman sums in our DFT code (100 atoms): 3,046 s on 16 vCPUs (AMD EPYC)."]}